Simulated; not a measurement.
{"formula": "Ti3AlC2", "space_group": "P6_3/mmc", "property": "formation and cohesive energy", "units": {"formation energy": "eV per atom", "cohesive energy": "eV per atom"}, "notes": ["These energies are for 0 K, without zero-point motion, and without spin–orbit coupling unless their method names it.", "The starting structure is a calculated one from the Materials Project, with 12 atoms in the primitive cell.", "A method without structure_from relaxed the crystal itself. Its time sums all of its runs on this crystal, with any search of magnetic orders. A method with structure_from starts from that ground state, whose runs its time leaves out, and so does one with relaxed_again_from, which then relaxes the crystal by its own method. Runs on elements and free atoms, which many crystals share, are mostly left out too. Machines differ, so like runs' times can differ severalfold. K-points are counted before symmetry."], "calculated": {"the local density approximation": [{"method": "LDA", "program": "our DFT code", "notes": ["Its PAW files were made for PBE, and in tests two programs' LDA formation energies typically differed by 0.01 eV per atom, and by 0.02 in oxides."], "values": {"formation energy": -0.846}, "vCPU_hours": 0.14, "longest_run": "Our DFT code, LDA single point with band energies (12 atoms, 507 k-points, bands at 162 k-points): 36 s on 4 vCPUs (Intel Xeon)"}], "GGAs": [{"method": "BLYP", "program": "our DFT code", "values": {"formation energy": -0.768}, "vCPU_hours": 0.18, "longest_run": "Our DFT code, BLYP relaxation (12 atoms, 288 k-points, 7 steps): 35 s on 4 vCPUs (Intel Xeon)"}, {"method": "PBE", "program": "our DFT code", "values": {"formation energy": -0.78}, "vCPU_hours": 0.15, "longest_run": "Our DFT code, PBE single point with band energies (12 atoms, 507 k-points, bands at 153 k-points): 48 s on 4 vCPUs (Intel Xeon)"}, {"method": "PBEsol", "program": "our DFT code", "values": {"formation energy": -0.831}, "vCPU_hours": 0.15, "longest_run": "Our DFT code, PBEsol single point with band energies (12 atoms, 507 k-points, bands at 153 k-points): 38 s on 4 vCPUs (Intel Xeon)"}, {"method": "revPBE", "program": "our DFT code", "values": {"formation energy": -0.755}, "vCPU_hours": 0.17, "longest_run": "Our DFT code, revPBE relaxation (12 atoms, 288 k-points, 6 steps): 31 s on 4 vCPUs (Intel Xeon)"}, {"method": "RPBE", "program": "our DFT code", "values": {"formation energy": -0.746}, "vCPU_hours": 0.15, "longest_run": "Our DFT code, RPBE single point with band energies (12 atoms, 507 k-points, bands at 153 k-points): 45 s on 4 vCPUs (Intel Xeon)"}], "GGAs with dispersion forces": [{"method": "BEEF-vdW", "program": "VASP 6.6.1", "values": {"formation energy": -0.759}}, {"method": "optB86b-vdW", "program": "VASP 6.6.1", "values": {"formation energy": -0.849}}, {"method": "optB88-vdW", "program": "VASP 6.6.1", "values": {"formation energy": -0.851}}, {"method": "PBE+D3", "program": "our DFT code", "values": {"formation energy": -0.803}, "vCPU_hours": 0.16, "longest_run": "Our DFT code, PBE+D3 single point with band energies (12 atoms, 507 k-points, bands at 162 k-points): 49 s on 4 vCPUs (Intel Xeon)"}, {"method": "rev-vdW-DF2", "program": "VASP 6.6.1", "values": {"formation energy": -0.842}}, {"method": "revPBE+D3", "program": "our DFT code", "values": {"formation energy": -0.811}, "vCPU_hours": 0.14, "longest_run": "Our DFT code, revPBE+D3 single point with band energies (12 atoms, 507 k-points, bands at 162 k-points): 35 s on 4 vCPUs (Intel Xeon)"}, {"method": "rVV10", "program": "VASP 6.6.1", "values": {"formation energy": -0.733}}, {"method": "vdW-DF-cx", "program": "VASP 6.6.1", "values": {"formation energy": -0.863}}, {"method": "vdW-DF2", "program": "VASP 6.6.1", "values": {"formation energy": -0.721}}, {"method": "vdW-DF3-opt2", "program": "VASP 6.6.1", "values": {"formation energy": -0.845}}], "meta-GGAs": [{"method": "LAK", "program": "VASP 6.6.1", "values": {"formation energy": -0.798}, "notes_on_the_results": {"notes": ["Its formation energy is from ω-Ti (space group P6/mmm, ferrimagnetic in LAK, unlike the real metal; LAK puts this form 16 meV per atom lower than hcp Ti), fcc Al (space group Fm-3m) and graphite (space group P6_3/mmc)."]}}, {"method": "MS2", "program": "VASP 6.6.1", "values": {"formation energy": -0.839}}, {"method": "OFR2", "program": "VASP 6.6.1", "notes": ["In our tests this functional took one or more elements, which it isn't run on, to energies that seem too low by over 0.1 eV per atom. A compound could do the same."], "values": {"formation energy": -0.901}}, {"method": "revTPSS", "program": "VASP 6.6.1", "notes": ["In our tests this functional took one or more elements, which it isn't run on, to energies that seem too low by over 0.1 eV per atom. A compound could do the same."], "values": {"formation energy": -0.863}}, {"method": "r²SCAN", "program": "our DFT code", "values": {"formation energy": -0.883, "cohesive energy": 6.36}, "vCPU_hours": 0.14, "longest_run": "Our DFT code, r²SCAN single point (12 atoms, 128 k-points, spin-polarised): 18 s on 4 vCPUs (Intel Xeon)", "notes_on_the_results": {"notes": ["Its formation energy is from ω-Ti (space group P6/mmm, lower in r²SCAN than its usual form), fcc Al (space group Fm-3m) and graphite (space group P6_3/mmc)."]}}, {"method": "r²SCAN", "program": "VASP 6.6.1", "values": {"formation energy": -0.883, "cohesive energy": 6.36}, "notes_on_the_results": {"notes": ["Its formation energy is from ω-Ti (space group P6/mmm, lower in r²SCAN than its usual form), fcc Al (space group Fm-3m) and graphite (space group P6_3/mmc)."]}}, {"method": "r²SCAN+D3", "program": "our DFT code", "values": {"formation energy": -0.892}, "vCPU_hours": 0.15, "longest_run": "Our DFT code, r²SCAN+D3 single point (12 atoms, 288 k-points, spin-polarised, light settings): 23 s on 4 vCPUs (Intel Xeon)"}, {"method": "r²SCAN+D4", "program": "our DFT code", "values": {"formation energy": -0.9}, "vCPU_hours": 0.17, "longest_run": "Our DFT code, r²SCAN+D4 single point (12 atoms, 128 k-points, spin-polarised): 25 s on 4 vCPUs (Intel Xeon)"}, {"method": "r²SCAN+rVV10", "program": "our DFT code", "values": {"formation energy": -0.9, "cohesive energy": 6.55}, "vCPU_hours": 0.16, "longest_run": "Our DFT code, r²SCAN+rVV10 single point (12 atoms, 288 k-points, spin-polarised, light settings): 26 s on 4 vCPUs (Intel Xeon)", "notes_on_the_results": {"notes": ["Its formation energy is from ω-Ti (space group P6/mmm, lower in r²SCAN+rVV10 than its usual form), fcc Al (space group Fm-3m) and graphite (space group P6_3/mmc)."]}}, {"method": "r²SCAN-L", "program": "VASP 6.6.1", "notes": ["In our tests this functional took one or more elements, which it isn't run on, to energies that seem too low by over 0.1 eV per atom. A compound could do the same."], "values": {"formation energy": -0.849}}, {"method": "SCAN", "program": "VASP 6.6.1", "values": {"formation energy": -0.884}, "notes_on_the_results": {"notes": ["Its formation energy is from ω-Ti (space group P6/mmm, ferrimagnetic in SCAN, unlike the real metal; SCAN puts this form 27 meV per atom lower than hcp Ti), fcc Al (space group Fm-3m) and graphite (space group P6_3/mmc)."]}}], "hybrid functionals": [{"method": "HSE06", "program": "our DFT code", "values": {"formation energy": -0.903}, "vCPU_hours": 2.2, "longest_run": "Our DFT code, HSE06 single point (12 atoms, 128 k-points, spin-polarised): 3.3 min on 16 vCPUs (Intel Xeon)", "notes_on_the_results": {"notes": ["Its formation energy is from ω-Ti (space group P6/mmm, ferrimagnetic in the lowest state that our search found in HSE06, unlike the real metal; HSE06 puts this form 38 meV per atom lower than hcp Ti), fcc Al (space group Fm-3m) and graphite (space group P6_3/mmc)."]}}, {"method": "HSE06+D3", "program": "our DFT code", "values": {"formation energy": -0.933}, "vCPU_hours": 1.7, "longest_run": "Our DFT code, HSE06+D3 relaxation (12 atoms, 128 k-points, 7 steps): 3.1 min on 16 vCPUs (Intel Xeon)", "notes_on_the_results": {"notes": ["Its formation energy is from ω-Ti (space group P6/mmm, ferrimagnetic in the lowest state that our search found in HSE06+D3, unlike the real metal; HSE06+D3 puts this form 37 meV per atom lower than hcp Ti), fcc Al (space group Fm-3m) and graphite (space group P6_3/mmc)."]}}, {"method": "HSEsol", "program": "our DFT code", "values": {"formation energy": -0.945}, "vCPU_hours": 2.8, "longest_run": "Our DFT code, HSEsol relaxation (12 atoms, 128 k-points, 6 steps): 5.3 min on 16 vCPUs (Intel Xeon)", "notes_on_the_results": {"notes": ["Its formation energy is from ω-Ti (space group P6/mmm, ferrimagnetic in the lowest state that our search found in HSEsol, unlike the real metal; HSEsol puts this form 27 meV per atom lower than hcp Ti), fcc Al (space group Fm-3m) and graphite (space group P6_3/mmc)."]}}, {"method": "r²SCAN0", "program": "our DFT code", "values": {"formation energy": -0.933}, "vCPU_hours": 3.7, "longest_run": "Our DFT code, r²SCAN0 relaxation (12 atoms, 128 k-points, 7 steps): 6.9 min on 16 vCPUs (AMD EPYC)", "notes_on_the_results": {"notes": ["Its formation energy is from ω-Ti (space group P6/mmm, ferrimagnetic in the lowest state that our search found in r²SCAN0, unlike the real metal; r²SCAN0 puts this form 99 meV per atom lower than hcp Ti), fcc Al (space group Fm-3m) and graphite (space group P6_3/mmc)."]}}, {"method": "r²SCANh", "program": "our DFT code", "values": {"formation energy": -0.909}, "vCPU_hours": 2.1, "longest_run": "Our DFT code, r²SCANh single point (12 atoms, 128 k-points, spin-polarised): 2.2 min on 16 vCPUs (AMD EPYC)", "notes_on_the_results": {"notes": ["Its formation energy is from ω-Ti (space group P6/mmm, ferrimagnetic in the lowest state that our search found in r²SCANh, unlike the real metal; r²SCANh puts this form 41 meV per atom lower than hcp Ti), fcc Al (space group Fm-3m) and graphite (space group P6_3/mmc)."]}}]}, "without_a_value": [{"methods": ["AM05 in VASP"], "why": "It ran, and gave no value of this that we count. Its report says: Elemental C couldn't be calculated in AM05, so there is no formation energy."}]}